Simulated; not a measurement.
{"formula": "Mn2ZnGa", "space_group": "P4/mmm", "property": "relaxed structure and formation energy", "method": {"name": "r²SCAN", "program": "dft", "known_error": "On magnetic metals in our tests, it missed measured formation enthalpies by 0.08 eV per atom and volumes by 2% on average. Its competing phases and elements may have used any of our builds. Put on one zero, their energies agreed within 0.13 meV per atom in nine of ten, but about one magnetic run in fifty ended in another state."}, "notes": ["A learned potential took the relaxation's first steps, and DFT finished it. No distortion of lower symmetry was looked for, except any that an order of spins or orbitals brings, so the crystal may be unstable against one.", "The hull is built from a list of measured and predicted phases of these elements, in the same method. Most of those were relaxed by a learned potential and then loosely by DFT, which in a few left the potential's cell as it was.", "In our tests the cohesive energies of 22 transition metals missed by 0.4 eV per atom on average, and a compound carries its elements' errors in proportion.", "The states at the Fermi level are averaged over about 0.1 eV.", "The formation energy is relative to antiferromagnetic δ-Mn (lower in r²SCAN than its usual form), hcp Zn and α-Ga.", "r²SCAN can give a metal moments that are too large, or that the real one lacks, and can choose the wrong order.", "r²SCAN's large moments on Mn made several metals' volumes over 5% too large in our tests."], "structure": {"cell": {"a": 3.956, "c": 3.64}, "sites": [["Mn", "2e", 0, 0.5, 0.5], ["Zn", "1a", 0, 0, 0], ["Ga", "1c", 0.5, 0.5, 0]], "relaxed_in": "r²SCAN", "before_relaxation": {"source": "a calculated one from the Alexandria database", "space_group": "P4/mmm", "cell": {"a": 3.854, "c": 3.603}, "sites": [["Mn", "2e", 0, 0.5, 0.5], ["Zn", "1a", 0, 0, 0], ["Ga", "1c", 0.5, 0.5, 0]]}}, "values": {"formation_energy_eV_per_atom": -0.187, "energy_above_hull_meV_per_atom": 0, "cohesive_energy_eV_per_atom": 2.88, "band_gap_eV": 0.0, "states_at_fermi_level_per_eV_per_atom": 0.4, "unenhanced_sommerfeld_coefficient_mJ_per_K2_per_mol_of_atoms": 0.93, "density_g_per_cm3": 7.14, "volume_Å3_per_atom": 14.24, "magnetic_order": "antiferromagnetic", "kind_of_order_is_decided_in_this_method": true, "net_moment_μB_per_formula_unit": 0.0, "dimensions_of_bonding": 3, "is_polar": false, "nearest_neighbours_Å": {"Mn–Ga": 2.69, "Mn–Zn": 2.69}, "neighbours": {"Mn": "4 Zn at 2.69 Å, 4 Ga at 2.69 Å and 4 Mn at 2.80 Å [cuboctahedron]", "Zn": "8 Mn at 2.69 Å and 4 Ga at 2.80 Å [cuboctahedron]", "Ga": "8 Mn at 2.69 Å and 4 Zn at 2.80 Å [cuboctahedron]"}, "shortest_distances_of_other_pairs_Å": {"Zn–Zn": 3.64, "Ga–Ga": 3.64}, "lowest_mixture_of_other_formulas": [{"formula": "MnGa", "space_group": "P4/mmm", "share_of_atoms": 0.5, "formation_energy_eV_per_atom": -0.236, "structure_is_from": "the Materials Project"}, {"formula": "MnZn", "space_group": "Pm-3m", "share_of_atoms": 0.5, "formation_energy_eV_per_atom": -0.111, "structure_is_from": "the Materials Project"}], "energy_above_that_mixture_meV_per_atom": -14}, "notes_on_the_results": {"notes": ["Another structure of this formula, one built by analogy with a form of Ni₂ZnGa, in space group Fm-3m, lies 33 meV per atom above the crystal.", "The relaxed crystal is itself among the listed phases, one from Alexandria."]}, "run_times": {"relaxation_and_ground_state": ["The learned potential PET-OMat, first guess at the structure, which DFT may not use (4 atoms): 7 s on 4 vCPUs (Intel Xeon).", "r²SCAN single point, 5 runs (spin-polarised): from 4 s (4 atoms, 180 k-points) to 30 s (16 atoms, 8×8×8 k-mesh) on 4 vCPUs, summing to 78 s.", "r²SCAN relaxation, 2 runs (4 atoms, spin-polarised): 32 s (686 k-points, 12 steps) and 42 s (3,718 k-points, 6 steps) on 4 vCPUs (Intel Xeon).", "r²SCAN relaxation (16 atoms, 192 k-points, spin-polarised, 5 steps): 3 s on one H100 GPU.", "r²SCAN single point, 11 runs (spin-polarised): from 7 s (4 atoms, 640 k-points, light settings) to 32 s (8 atoms, 810 k-points) on 4 vCPUs (Intel Xeon), summing to 3.1 min.", "r²SCAN relaxation, 3 runs (8 atoms, spin-polarised): from 8 s (384 k-points, 5 steps) to 12 s (360 k-points, 4 steps) on 16 vCPUs, summing to 32 s.", "r²SCAN single point with band energies (16 atoms, 8×8×8 k-mesh, bands at 94 k-points, spin-polarised): 2.0 min on 4 vCPUs (Intel Xeon Platinum 8259CL).", "Together these used 40 vCPU-minutes and 3 s of an H100."]}}